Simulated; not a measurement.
{"formula": "MgGaAl2", "space_group": "P4/mmm", "property": "orbital make-up of the electronic states", "method": {"name": "r²SCAN, with Löwdin's projections of the states", "program": "our DFT code", "known_error": "In our tests on 61 crystals, our DFT code and VASP agreed within 0.05 eV on a centre and 1 point on a share nine times in ten, but another choice of orbitals often changes a share by 10 to 60% of itself, and typically moves a centre by 0.1 eV, or by 0.3 for an early metal's d and 0.7 for a metal's p."}, "notes": ["Our DFT code projects the states on free atoms' orbitals, made orthogonal by Löwdin's method, and our own script averages over energy, so counts and shares are approximate.", "A shell's centre is the mean energy of the middle 80% of its filled states, over all its element's atoms, and its marks are the means around their 10% and 90% points. Its count includes its share of the bonds, so a formally empty shell has one too.", "Energies are from the Fermi level, and states are counted down to −17 eV. A shell may have gaps between its marks, so its centre is a mean and needn't be a level. Weight in a distant band can pull a mark far out, and the centre too.", "Densities of states are of both spins, and are converged to about 5%, except beside narrow peaks and in dips. Those at the Fermi level are averaged over about 0.1 eV, so beside a steep edge they take in its tail.", "The rest of the states lies in shells that aren't named, such as most elements' outer s, or in no orbital, as between the atoms. Most metals' empty p shells aren't projected on, so their neighbours' counts and shares take in part of that weight."], "values": {"filled_shells": {"Ga 4s": {"electrons_per_atom": 1.3, "centre_eV": -6.16, "lower_mark_eV": -9.8, "upper_mark_eV": -1.4}, "Ga 4p": {"electrons_per_atom": 2.5, "centre_eV": -3.76, "lower_mark_eV": -7.9, "upper_mark_eV": -0.8}, "Al 3p": {"electrons_per_atom": 2.3, "centre_eV": -4.08, "lower_mark_eV": -8.6, "upper_mark_eV": -0.8}}, "states_at_the_fermi_level_per_eV_per_atom": 0.31, "mean_states_per_eV_per_atom_in_ranges_from_the_fermi_level": {"−1.5 to 0 eV": 0.33, "−0.3 to 0 eV": 0.31, "0 to 0.3 eV": 0.34, "0 to 1.5 eV": 0.37}, "shares_at_the_fermi_level_percent": {"Al 3p": 39, "Ga 4p": 22, "Ga 4s": 6, "the rest": 33}, "states_at_the_fermi_level_per_eV_per_atom_of_its_element": {"Ga 4s": 0.077, "Ga 4p": 0.27, "Al 3p": 0.25}}, "structure": {"cell": {"a": 4.068, "c": 4.163}, "sites": [["Mg", "1a", 0, 0, 0], ["Ga", "1c", 0.5, 0.5, 0], ["Al", "2e", 0, 0.5, 0.5]], "relaxed_in": "r²SCAN", "starting_structure": "a calculated one from the Alexandria database"}, "ground_state": {"method": "r²SCAN", "program": "our DFT code", "energy_above_hull_meV_per_atom": 86, "magnetic_order": "none"}, "notes_on_the_results": {"notes": ["Within 1.5 eV of the Fermi level the density of states, per eV and atom and averaged over about 0.1 eV, is highest (0.42) at +0.85 eV. Within 1.5 eV of the Fermi level it is lowest (0.30) at −0.10 eV."]}, "run_times": {"this_property": ["Our DFT code, r²SCAN single point with density of states (4 atoms, 9×9×9 k-mesh, 16×16×16 k-mesh for the density of states): 13 s on 4 vCPUs (AMD EPYC)."]}}